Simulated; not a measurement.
{"formula": "AuBO3", "space_group": "P2_1/c", "property": "effective masses", "method": {"name": "r²SCAN+rVV10 without spin–orbit coupling or phonons, as the bare bands' conductivity masses, averaged over each edge's carriers at 300 K", "program": "The DFT code and BoltzTraP2 26.3.1"}, "notes": ["The layers lie in the bc plane.", "A carrier's mass is the harmonic mean over directions.", "The distance to the next band is the least at one k-point, among the states within 0.1 eV of the edge.", "Spin–orbit coupling on its heavy atoms can change the masses markedly.", "Coordinates of k are in the reciprocal axes of the conventional cell.", "The remaining notes are on the crystal's structure and ground state.", "In our tests on compounds of Rh, Ir, Pd, Pt or Au with oxygen or a halogen, the gap in r²SCAN+rVV10 was typically 30 to 50% narrower than HSE06's, which may itself be too wide."], "caution": "Some of these results are doubtful; see the notes after them.", "values": {"electron_mass_mₑ": 1.1, "electron_masses_by_direction_mₑ": {"along c": 0.6, "along b": 0.95, "normal to the bc plane": 20}, "electron_mass_within_layers_mₑ": 0.74, "electron_density_of_states_mass_mₑ": 2.8, "effective_density_of_conduction_states_at_300_K_per_cm3": 1.2e+20, "conduction_bottom_at": "near k = (0.5, 0.46, 0)", "distance_to_the_next_conduction_band_eV": 0.0, "hole_mass_mₑ": 3.6, "hole_masses_by_direction_mₑ": {"at 3° from c": 2.8, "along b": 3.0, "at 3° from the normal to the bc plane": 7.3}, "hole_mass_within_layers_mₑ": 2.9, "hole_density_of_states_mass_mₑ": 9.5, "effective_density_of_valence_states_at_300_K_per_cm3": 7.4e+20, "valence_top_at": "near k = (0.52, 0.43, −0.33)", "distance_to_the_next_valence_band_eV": 0.0}, "structure": {"cell": {"a": 7.875, "b": 4.627, "c": 6.95, "beta": 113.85}, "sites": [["Au", "4e", 0.2476, 0.2491, 0.4046], ["B", "4e", 0.2458, 0.7268, 0.1534], ["O", "4e", 0.134, 0.5941, 0.2318], ["O", "4e", 0.2396, 0.0339, 0.1502], ["O", "4e", 0.3599, 0.5978, 0.0774]], "relaxed_in": "r²SCAN+rVV10", "starting_structure": "a calculated one from the Open Quantum Materials Database"}, "ground_state": {"method": "r²SCAN+rVV10", "program": "dft", "energy_above_hull_meV_per_atom": 87, "magnetic_order": "none"}, "notes_on_the_results": {"notes": ["The gap of these bands, 1.48 eV, is well under HSE06's with spin–orbit coupling, 2.75, so their edges may be other states than the real ones, or have other shapes."], "on_the_method": {"known_error": "We have no test on bands as narrow as its holes', whose masses depend strongly on the functional, and whose real carriers often hop as small polarons."}}, "run_times": {"this_property": ["r²SCAN+rVV10 single point with band energies, 5 runs (20 atoms, 40 k-points): from 9 s (bands at 72 k-points) to 17 s (bands at 320 k-points) on 16 vCPUs (AMD EPYC), summing to 69 s.", "r²SCAN+rVV10 single point with band energies (20 atoms, 40 k-points, bands at 2 k-points): 10 s on 4 vCPUs (AMD EPYC).", "BoltzTraP2, band interpolation and Boltzmann transport (20 atoms, 6 bands, 549 irreducible k-points): 8 s on 4 vCPUs (Intel Xeon).", "Together these used 20 vCPU-minutes."]}}